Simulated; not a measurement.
{"formula": "Ba3AlO", "space_group": "Pm-3m", "property": "electric field gradients and quadrupole couplings", "method": {"name": "r²SCAN+rVV10", "program": "dft", "known_error": "In our tests on 74 crystals, none a known magnet or with a U, 83 quadrupole couplings lay typically 10% from the measured ones, but small ones can be far off, and in four salts with nearly degenerate d orbitals Fe's Mössbauer splittings were mostly 1.6 to 3 times too large."}, "notes": ["The gradients are for atoms at rest. Vzz is the tensor's principal value of largest size. A coupling is the size of eQVzz/h, for the isotope's tabulated quadrupole moment Q (Stone, IAEA, INDC(NDS)-0833, 2021).", "The gradients are those of the magnetic state, whose order, uneven filling of the orbitals or slight distortion can give a site a gradient or an asymmetry that the structure's symmetry forbids. Where it makes a site's atoms differ, the largest is given. An NQR line leaves out the hyperfine field of that order, which would split it."], "caution": "The crystal's structure or ground state is in some doubt; see the notes after the results.", "values": {"sites": {"Ba": {"Vzz_1e21_V_per_m2": -14.8, "asymmetry": 0.0, "Vzz_axis": "along ⟨100⟩ (towards a neighbouring O)", "isotope": "137Ba", "quadrupole_coupling_size_MHz": 84.3, "highest_NQR_line_MHz": 42.1}, "Al": {"Vzz_1e21_V_per_m2": 0.0}, "O": {"Vzz_1e21_V_per_m2": 0.0}}}, "structure": {"cell": {"a": 5.442}, "sites": [["Ba", "3c", 0, 0.5, 0.5], ["Al", "1a", 0, 0, 0], ["O", "1b", 0.5, 0.5, 0.5]], "relaxed_in": "r²SCAN+rVV10", "starting_structure": "a calculated one from the Alexandria database"}, "ground_state": {"method": "r²SCAN+rVV10", "program": "dft", "energy_above_hull_meV_per_atom": 17, "magnetic_order": "ferromagnetic"}, "notes_on_the_results": {"notes": ["Among the atoms of Ba, Vzz lies along 3 different directions.", "The remaining notes are on the crystal's structure and ground state.", "DFT often gives a metal weak moments that the real one lacks, so this one's may not be real."]}, "run_times": {"this_property": ["r²SCAN+rVV10 single point with electric field gradients (5 atoms, 2,916 k-points, spin-polarised): 19 s on 16 vCPUs (AMD EPYC).", "r²SCAN+rVV10 single point with electric field gradients (5 atoms, 1,372 k-points, spin-polarised): 28 s on 4 vCPUs (AMD EPYC).", "Together these used 6.9 vCPU-minutes."]}}